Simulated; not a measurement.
{"material": "amorphous Zr₈₂La₁₈ oxynitride with 42% N", "nominal_atomic_percent": {"La": 6.98, "N": 25.71, "O": 35.51, "Zr": 31.8}, "how_its_cells_were_made": "The learned potential PET-MAD-S 1.6 cooled 6 melts of about 100 atoms (starting temperature 3800 to 4200 K) at 83 to 270 K/ps, with its pressure corrected to DFT's, to 45% of their starting temperature, and then to 300 K in a few ps. VASP, in r²SCAN+rVV10 without spin, then relaxed each glass's atoms and volume at 0 K. Springs kept the hot anions from pairing. So fast a quench leaves more disorder than a real glass has, and the composition may really crystallise or unmix.", "cells": 6, "density": {"method": "The volume that VASP's r²SCAN+rVV10 gave after the learned potential's quench.", "known_error": "It was 4% from the measured density (root mean square) in 45 oxide glasses and dense films.", "g_per_cm3": 5.75}, "thermal_conductivity": {"method": "Calculated by the harmonic theory of Allen and Feldman, in r²SCAN+rVV10 without spin, by our plane-wave PAW DFT code. That relaxed each cell's atoms again at its volume, to 0.003 eV/Å, and found its force constants by perturbation theory, at 500 eV and Γ. They were interpolated to 4×4×4 wavevectors, with the long-ranged forces of the Born charges. A mode's diffusivity sums its couplings to the others by the heat flux, and we gave that sum's delta function a Gaussian's standard deviation of 1 to 1.1 meV, which is four spacings of the lower half of the modes. The modes have Bose–Einstein statistics, and the structure is frozen at every temperature. Anharmonicity, the long free paths of sound waves, any electrons' heat and a film's interfaces are left out.", "known_error": "It usually reads low, and it failed its check on films. For about 55 bulk oxide glasses at room temperature, it gave a median 0.8 of the measured value, and 0.65 to 1.1 for eight in ten. About a quarter of those were measured as diffusivities, which we multiplied by our own heat capacities. For 19 oxide and nitride films the median was 0.8 too, but that range was 0.5 to 1.6, and it predicted the changes between one laboratory's films no better than assuming none. In–Zn and In–Ga–Zn oxides read 0.45 to 0.75, and no oxide of Hf or Zr could be checked. Other temperatures are nearly unchecked, and the cold values can be much lower still, as Si₃N₄'s was at 100 K.", "numerical_tests": "In tests on three to fourteen oxide cells each, other k-points, a higher cutoff or HSE06 moved the value at 300 K by under 2%. Twice the atoms moved Al₂O₃'s by 2%, and SiO₂'s by −1 ± 8%. VASP's force constants, with our own sum, agreed within 3% in two cells.", "at_300_k_w_per_m_k": 0.902, "its_standard_error_over_the_cells": 0.01, "by_cell_at_300_k_w_per_m_k": {"1": 0.874, "2": 0.849, "3": 0.916, "4": 0.918, "5": 0.909, "6": 0.944}, "thermal_diffusivity_at_300_k_mm2_per_s": 0.39, "by_temperature_w_per_m_k": {"100 K": 0.452, "150 K": 0.631, "200 K": 0.756, "250 K": 0.842, "300 K": 0.902, "400 K": 0.974, "500 K": 1.01, "600 K": 1.04}}, "minimum_thermal_conductivity": {"method": "Cahill and Pohl's formula, for comparison, with the speeds of sound from Voigt's averages of VASP's r²SCAN+rVV10 elastic constants. For those a learned potential proposed how the ions follow a strain.", "known_error": "For about 75 oxides and nitrides, the value at 300 K was a median 1.0 times the measured one, and 0.7 to 1.6 for eight in ten. Such cells' Young's moduli average about a fifth under the measured ones, so the speeds are probably a tenth low.", "longitudinal_and_transverse_speeds_km_per_s": [5.71, 2.97], "at_300_k_w_per_m_k": 0.98, "at_high_temperature_w_per_m_k": 1.1}, "thermodynamics": {"method": "Our harmonic sums over the same r²SCAN+rVV10 modes of our DFT code, at constant volume.", "known_error": "They weren't checked against measurements. They leave out anharmonicity, expansion, the glass transition and the configurational entropy.", "heat_capacity_j_per_g_k": {"100 K": 0.167, "150 K": 0.254, "200 K": 0.32, "250 K": 0.368, "300 K": 0.402, "400 K": 0.445, "500 K": 0.469, "600 K": 0.483}, "vibrational_entropy_at_300_k_j_per_k_and_mole_of_atoms": 20.3, "zero_point_energy_mev_per_atom": 64.8}, "vibrations": {"method": "Our sums over the same harmonic r²SCAN+rVV10 modes and Allen–Feldman diffusivities of our DFT code, with the cells pooled. A participation ratio is 1 where all atoms share a mode's energy equally.", "known_error": "They weren't checked against measurements. In four cells of various glasses, VASP's wavenumbers agreed within about 5 cm⁻¹ (root mean square). So small a cell describes the lowest band poorly, and overstates a localised mode's participation ratio.", "columns": ["per cent of the modes", "their mean diffusivity in mm²/s", "per cent of the conductivity at 300 K", "their mean participation ratio at Γ", "per cent of the infrared intensity at Γ, by the Born charges of every cell"], "by_wavenumber_per_cm": {"0 to 50": [1.5, 1.016, 5.1, 0.16, 0.1], "50 to 100": [6.8, 0.58, 12.8, 0.22, 0.9], "100 to 150": [10.0, 0.484, 15.5, 0.3, 2.0], "150 to 200": [9.8, 0.435, 13.4, 0.35, 4.3], "200 to 250": [9.1, 0.38, 10.4, 0.39, 6.3], "250 to 300": [9.0, 0.34, 8.7, 0.41, 11.0], "300 to 350": [8.0, 0.317, 6.9, 0.39, 15.2], "350 to 400": [7.5, 0.328, 6.3, 0.37, 16.6], "400 to 450": [7.5, 0.326, 5.8, 0.34, 14.0], "450 to 500": [7.2, 0.31, 4.9, 0.32, 9.3], "500 to 550": [6.6, 0.294, 3.9, 0.3, 7.4], "550 to 600": [4.8, 0.262, 2.3, 0.28, 5.3], "600 to 650": [3.0, 0.254, 1.2, 0.26, 2.3], "650 to 700": [3.4, 0.272, 1.4, 0.24, 2.0], "700 to 750": [3.2, 0.233, 1.0, 0.17, 1.4], "750 to 800": [1.7, 0.133, 0.3, 0.09, 1.0], "800 to 850": [0.8, 0.058, 0.0, 0.04, 0.7], "850 to 900": [0.2, 0.022, 0.0, 0.03, 0.1]}}, "dielectric_response": {"method": "Perturbation theory in r²SCAN+rVV10 by our DFT code, on a shifted 2×2×2 mesh, with the ions' part from the harmonic modes at Γ. One soft mode can dominate that part in a cell, so these are medians over every cell.", "known_error": "These weren't themselves checked against measurements. In 356 oxide cells both constants were a median 2% above those of a method in VASP, whose static constant erred by about 25% against measured oxides. That one was 1.6 to 1.8 times too high for five of nine films with much La or Zr, and only 0.4 to 0.6 of the four highest measured constants, those of Nb₂O₅, SrTa₂O₆, LaLuO₃ and a bismuth borate.", "electronic_dielectric_constant": 6.04, "static_dielectric_constant": 28.7, "mean_born_charges_e": {"La": 4.37, "N": -3.42, "O": -2.79, "Zr": 4.91}}, "notes_on_the_results": {"remarks": ["1 of the 6 melts showed Bragg peaks at first, and ended amorphous only when cooled again, faster."]}, "run_times": ["r²SCAN+rVV10 relaxation, perturbation theory with a field and Allen–Feldman sums in our DFT code, 6 runs (98 to 103 atoms): 533 to 959 s each on 16 vCPUs (AMD EPYC)."]}